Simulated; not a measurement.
{"material": "amorphous Ti₈₃Si₁₇ oxide", "family": "optical oxide films and glasses", "design": {"base": "Ti", "second": "Si", "second_percent": 17, "third": null, "third_percent": 0, "fourth": null, "fourth_percent": 0}, "nominal_atomic_percent": {"O": 66.67, "Si": 5.67, "Ti": 27.67}, "method": "One cell of this glass, which learned potentials quenched from the melt and DFT then relaxed. One cell's values scatter about the glass's. Springs kept the hot anions from pairing. So fast a quench leaves more disorder than a real glass has, and the composition may really crystallise or unmix. VASP then calculated the cells in r²SCAN+rVV10 at one k-point, without spin. A cell counts as relaxed if no force is over 0.15 eV/Å. A learned potential proposes how the ions follow a strain or a field, and directions in which it slides are pinned. That can leave one cell's modulus a fifth too high. The moduli are Voigt's averages, an upper bound. Neighbours are counted within 1.32 times the cation's usual distance to its three nearest anions, and their means are over the cations. The mean bond length averages each kind of bond's median. The formation energy is from the elements' crystals and molecules, whose runs had their own cutoff and k-meshes, with no correction. The electrons' responses are plain r²SCAN's. The spectrum is of independent electrons on a finer mesh, with the empty bands raised by HSE06's shift. Tauc's line is fitted where α is 30,000 to 200,000 per cm, and no gap is given where it ends well below the cells' lowest transitions. The index is at 633 nm, from ε∞ in a finite field, with that spectrum's dispersion.", "check_against_measurements": {"summary": "Against measurements on dense films and bulk glasses of oxides and oxynitrides, this method's mean error, and its root-mean-square error in a change, were: density 1% low and 5% (45 cases); Young's modulus 18% low and 21% (29 cases); index 1% high and 3% (34 cases); dielectric constant κ 3% low and 37% (76 cases); Tauc gap 13% low and 23% (31 cases, and 1 with no value). Over amorphous materials of all sorts, they were 1% high and 2% for 50 bond lengths, and 1% high and 13% for 53 coordination numbers. No formation energy or thermal conductivity was compared.", "properties": {"density": {"bar": "met", "least_change_taken_as_resolved": "12%"}, "Young's modulus": {"bar": "missed, with an error in a change of 21% (23% among films), against a bar of 11% and 64% for predicting no change", "least_change_taken_as_resolved": "26%"}, "refractive index": {"bar": "missed, with an error in a change of 4.1% among films, against a bar of 3.5% and 19% for predicting no change", "least_change_taken_as_resolved": "7%"}, "dielectric constant κ": {"bar": "missed, with an error in a change of 37% (45% among films), against a bar of 15% and 90% for predicting no change", "least_change_taken_as_resolved": "57%"}, "Tauc gap": {"bar": "missed, with an error in a change of 23%, against a bar of 9% and 39% for predicting no change", "least_change_taken_as_resolved": "26%"}, "mean bond length": {"bar": "missed, with an error in a change of 2.7% among films, against a bar of 2% and 22% for predicting no change", "least_change_taken_as_resolved": "4%"}, "mean coordination number": {"bar": "missed, with an error in a change of 13% (15% among films), against a bar of 10% and 69% for predicting no change", "least_change_taken_as_resolved": "17%"}}}, "atoms_in_the_cell": {"O": 68, "Si": 6, "Ti": 28}, "density_g_per_cm3": 3.414, "youngs_modulus_gpa": 105.211, "mean_coordination": 5.176, "mean_bond_length_angstrom": 1.884, "formation_energy_ev_per_atom": -3.195, "static_dielectric_constant": 19.02, "refractive_index": 2.163, "tauc_gap_ev": 4.155, "bulk_modulus_gpa": 89.039, "shear_modulus_gpa": 40.371, "electronic_dielectric_constant": 4.429, "hse06_gap_between_levels_at_gamma_ev": 4.037, "failures": [], "structure_from_the_learned_potential": {"cubic_cell_side_angstrom": 10.808, "positions_angstrom": {"O": [[4.434, 3.842, 10.16], [3.647, 6.269, 0.417], [4.715, 1.705, 6.896], [2.969, 10.257, 8.728], [8.005, 7.551, 7.819], [7.789, 3.862, 1.113], [0.377, 5.296, 10.613], [7.546, 9.744, 6.871], [1.313, 9.159, 7.098], [9.559, 5.154, 2.501], [5.484, 9.984, 8.251], [4.479, 2.556, 4.348], [5.583, 7.36, 6.451], [7.114, 1.146, 2.531], [1.018, 6.929, 1.573], [0.58, 4.168, 8.225], [8.378, 1.572, 5.297], [0.973, 1.486, 1.847], [2.837, 6.824, 6.566], [9.934, 2.975, 10.205], [7.455, 6.96, 4.055], [1.161, 4.134, 3.044], [3.799, 9.494, 6.27], [3.163, 0.529, 0.453], [9.207, 7.817, 2.1], [2.689, 5.631, 8.989], [8.421, 9.682, 3.945], [2.258, 0.804, 6.523], [9.775, 9.482, 8.357], [9.009, 3.022, 7.509], [1.951, 8.072, 9.925], [4.547, 8.97, 0.073], [0.442, 6.948, 7.817], [6.045, 0.14, 5.065], [9.728, 8.33, 5.905], [0.442, 10.695, 10.729], [4.53, 7.72, 3.643], [6.142, 7.601, 1.674], [5.579, 7.271, 9.158], [2.748, 3.758, 6.535], [10.74, 7.142, 4.055], [1.747, 2.989, 10.242], [2.004, 1.99, 4.219], [5.293, 5.423, 4.789], [6.916, 1.562, 7.974], [5.08, 10.459, 2.342], [6.016, 5.578, 10.735], [6.863, 3.182, 9.714], [5.656, 4.817, 2.424], [6.075, 0.259, 0.012], [5.33, 4.727, 7.974], [8.352, 6.37, 0.004], [9.543, 2.424, 2.172], [2.699, 9.025, 1.94], [0.872, 5.645, 5.701], [7.672, 3.651, 3.729], [8.951, 0.779, 9.793], [7.541, 8.901, 10.113], [5.257, 2.296, 1.259], [10.228, 8.141, 10.427], [8.01, 5.289, 6.346], [0.461, 9.724, 2.603], [4.375, 1.626, 9.398], [2.084, 8.23, 4.64], [9.087, 10.636, 1.183], [3.001, 2.998, 1.83], [9.963, 3.855, 4.889], [6.426, 3.511, 5.892]], "Si": [[2.598, 10.191, 7.174], [0.443, 3.865, 9.812], [8.845, 8.816, 7.193], [1.76, 2.645, 2.786], [5.914, 0.809, 1.503], [8.678, 3.757, 2.447]], "Ti": [[6.812, 7.294, 10.746], [6.091, 3.898, 0.652], [4.489, 5.65, 9.555], [0.59, 8.411, 8.789], [0.807, 7.527, 5.904], [5.42, 2.768, 8.469], [0.03, 5.086, 4.023], [4.553, 8.832, 1.857], [4.478, 10.5, 9.85], [5.902, 6.515, 3.239], [6.339, 8.314, 7.832], [9.885, 6.691, 0.891], [8.398, 2.354, 9.036], [9.984, 1.315, 0.752], [1.983, 6.481, 10.753], [1.27, 8.236, 2.913], [8.421, 3.386, 5.805], [1.821, 5.109, 7.313], [3.85, 7.845, 5.534], [5.741, 3.715, 4.086], [3.333, 2.435, 0.137], [3.133, 2.189, 5.683], [6.041, 0.388, 6.866], [1.603, 10.603, 1.245], [8.934, 8.009, 3.912], [9.113, 9.734, 10.356], [6.293, 5.373, 6.448], [7.57, 0.461, 4.163]]}}, "structure_relaxed_by_dft": {"cubic_cell_side_angstrom": 10.809, "positions_angstrom": {"O": [[4.438, 3.874, 10.158], [3.657, 6.316, 0.433], [4.847, 1.712, 6.798], [2.966, 10.204, 8.71], [7.958, 7.527, 7.815], [7.768, 3.788, 1.153], [0.371, 5.297, 10.623], [7.603, 9.74, 6.881], [1.303, 9.159, 7.049], [9.495, 5.104, 2.594], [5.534, 10.087, 8.16], [4.548, 2.567, 4.329], [5.577, 7.4, 6.444], [7.092, 1.108, 2.501], [1.005, 6.912, 1.569], [0.578, 4.175, 8.228], [7.812, 1.463, 5.6], [1.001, 1.485, 1.853], [2.831, 6.766, 6.542], [9.945, 2.974, 10.235], [7.453, 7.045, 4.083], [1.117, 4.112, 3.087], [3.769, 9.42, 6.239], [3.162, 0.554, 0.412], [9.201, 7.806, 2.102], [2.701, 5.64, 8.995], [8.542, 9.757, 3.98], [2.336, 0.807, 6.532], [9.784, 9.441, 8.379], [8.997, 3.006, 7.538], [1.948, 8.084, 9.964], [4.58, 9.016, 0.006], [0.477, 6.962, 7.842], [5.984, 10.66, 4.968], [9.737, 8.272, 5.93], [0.445, 10.69, 10.732], [4.515, 7.728, 3.606], [6.154, 7.632, 1.658], [5.585, 7.309, 9.144], [2.804, 3.746, 6.556], [10.729, 7.113, 4.057], [1.753, 2.996, 10.232], [2.081, 1.991, 4.211], [5.317, 5.504, 4.821], [6.918, 1.595, 8.094], [5.041, 10.464, 2.272], [6.007, 5.608, 10.753], [6.857, 3.271, 9.727], [5.701, 4.849, 2.46], [6.08, 0.306, 10.763], [5.35, 4.796, 7.985], [8.354, 6.356, 10.796], [9.549, 2.372, 2.227], [2.686, 9.008, 1.89], [0.809, 5.606, 5.737], [7.656, 3.524, 3.79], [8.944, 0.792, 9.851], [7.568, 8.919, 10.139], [5.234, 2.307, 1.227], [10.239, 8.135, 10.444], [8.074, 5.282, 6.282], [0.481, 9.72, 2.598], [4.344, 1.659, 9.324], [2.071, 8.167, 4.622], [9.1, 10.619, 1.214], [2.996, 3.066, 1.811], [9.926, 3.707, 4.913], [6.379, 3.619, 5.978]], "Si": [[2.613, 10.162, 7.146], [0.442, 3.867, 9.816], [8.858, 8.766, 7.217], [1.787, 2.655, 2.785], [5.89, 0.818, 1.458], [8.655, 3.69, 2.489]], "Ti": [[6.831, 7.309, 10.729], [6.07, 3.93, 0.675], [4.501, 5.692, 9.563], [0.64, 8.444, 8.772], [0.786, 7.5, 5.892], [5.441, 2.802, 8.45], [10.771, 5.015, 4.082], [4.54, 8.83, 1.776], [4.532, 10.539, 9.739], [5.916, 6.572, 3.238], [6.31, 8.387, 7.81], [9.897, 6.713, 0.855], [8.367, 2.373, 9.089], [9.987, 1.313, 0.773], [1.987, 6.482, 10.756], [1.272, 8.216, 2.897], [8.365, 3.421, 5.882], [1.842, 5.099, 7.314], [3.843, 7.792, 5.497], [5.765, 3.775, 4.136], [3.34, 2.443, 0.12], [3.2, 2.181, 5.684], [6.261, 0.499, 6.695], [1.63, 10.602, 1.229], [8.963, 8.042, 3.906], [9.139, 9.744, 10.387], [6.323, 5.475, 6.479], [7.462, 0.398, 4.144]]}}, "run_times": ["melt and quench on the learned potential PET-MAD-S 1.6 (with VASP's single points, to correct its pressure), 6 runs (99 to 102 atoms): 6,396 to 9,887 s each on 4 vCPUs (AMD EPYC).", "r²SCAN+rVV10 relaxation in VASP, 6 runs (99 to 102 atoms): 809 to 4,167 s each on 16 vCPUs (AMD EPYC, Intel Xeon).", "r²SCAN response to a field in VASP, 4 runs (99 to 102 atoms): 723 to 3,386 s each on 16 vCPUs (AMD EPYC, Intel Xeon).", "r²SCAN+rVV10 force constants in VASP, 4 runs (99 to 102 atoms): 733 to 1,431 s each on 16 vCPUs (AMD EPYC).", "r²SCAN+rVV10 elastic constants in VASP, 6 runs (99 to 102 atoms): 1,679 to 3,418 s each on 16 vCPUs (AMD EPYC).", "HSE06 levels in VASP, 4 runs (99 to 102 atoms): 245 to 322 s each on 16 vCPUs (AMD EPYC, Intel Xeon).", "r²SCAN optical spectrum in VASP, 4 runs (99 to 102 atoms): 316 to 838 s each on 16 vCPUs (AMD EPYC, Intel Xeon).", "r²SCAN response to a field in VASP (again, by damped steps, as the Born charges had missed their sum rule) (102 atoms): 7,454 s on 16 vCPUs (AMD EPYC)."]}